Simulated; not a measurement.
{"formula": "Ti3Nb4Mo2", "space_group": "C2/m", "property": "plasma frequency and Fermi velocity", "method": {"name": "r²SCAN", "program": "The DFT code and BoltzTraP2 26.3.1", "known_error": "In our tests on 28 metals, its plasma frequencies missed the measured ones by 13% in the median and were mostly too high, most of all in the magnets Fe and FeSn, at 1.7 and 2.6 times the measured."}, "notes": ["BoltzTraP2 interpolated the bands from 2953 irreducible k-points. The sums over the Fermi surface are at 300 K, without spin–orbit coupling. The plasma frequency is Drude's, unscreened. All electrons are taken to have one mean free path λ, which isn't calculated. Correlations that make electrons heavier are left out."], "structure": {"cell": {"a": 13.754, "b": 3.225, "c": 7.156, "beta": 104.9}, "sites": [["Ti", "2a", 0, 0, 0], ["Ti", "4i", 0.1208, 0, 0.706], ["Nb", "4i", 0.2142, 0, 0.328], ["Nb", "4i", 0.4507, 0, 0.6534], ["Mo", "4i", 0.3309, 0, 0.9872]], "relaxed_in": "r²SCAN", "starting_structure": "a calculated one from the Alexandria database"}, "values": {"plasma_frequency_eV": 4.27, "rms_fermi_velocity_1e5_m_per_s": 3.29, "resistivity_times_mean_free_path_1e-16_ohm_m2": 9.48, "lowest_plasma_frequency_eV": 3.17, "highest_plasma_frequency_eV": 5.44, "resistivity_times_mean_free_path_along_best_axis_1e-16_ohm_m2": 5.82, "resistivity_times_mean_free_path_along_worst_axis_1e-16_ohm_m2": 17.2}, "ground_state": {"method": "r²SCAN", "program": "dft", "energy_above_hull_meV_per_atom": 58, "magnetic_order": "none"}, "notes_on_the_results": {"notes": ["The plasma frequency is 5.44 eV along b, 3.89 at 19° from c and 3.17 at 19° from the normal to the bc plane, with a root mean square of 4.27. On their own k-mesh, these sums have 1.10 states per eV and atom at the Fermi level.", "The resistivity times λ is 5.82 × 10⁻¹⁶ Ω m² along b, 11.6 at 18° from c and 17.2 at 18° from the normal to the bc plane, with a harmonic mean of 9.48."]}, "run_times": {"this_property": ["r²SCAN single point with band energies, 9 runs (9 atoms, 288 k-points): from 11 s (bands at 148 k-points) to 27 s (bands at 984 k-points) on 16 vCPUs (AMD EPYC), summing to 2.9 min.", "BoltzTraP2, band interpolation and Boltzmann transport, 4 runs (9 atoms, 12 bands): from 5 s (148 irreducible k-points) to 76 s (2,953 irreducible k-points) on 4 vCPUs (AMD EPYC), summing to 97 s.", "Together these used 53 vCPU-minutes."]}}